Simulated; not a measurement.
{"formula": "Sc6InGa", "space_group": "Pm-3", "property": "relaxed structure and formation energy", "method": {"name": "r²SCAN", "program": "dft", "known_error": "On alloys and other crystals with few anions or none in our tests, it missed measured formation enthalpies by 0.05 eV per atom and volumes by 1.5% on average. Its competing phases and elements may have used any of our builds. Put on one zero, their energies agreed within 0.13 meV per atom in nine of ten, but about one magnetic run in fifty ended in another state."}, "notes": ["A learned potential took the relaxation's first steps, and DFT finished it. No distortion of lower symmetry was looked for, except any that an order of spins or orbitals brings, so the crystal may be unstable against one.", "The hull is built from a list of measured and predicted phases of these elements, in the same method. Most of those were relaxed by a learned potential and then loosely by DFT, which in a few left the potential's cell as it was.", "In our tests the cohesive energies of 22 transition metals missed by 0.4 eV per atom on average, and a compound carries its elements' errors in proportion.", "The states at the Fermi level are averaged over about 0.1 eV.", "The formation energy is relative to hcp Sc (ferromagnetic in r²SCAN, unlike the real metal; the moments lower that metal by about 40 meV per Sc atom), tetragonal In and α-Ga.", "Our list of phases has no other structure of this formula, so none was compared."], "structure": {"cell": {"a": 5.612}, "sites": [["Sc", "6f", 0.2542, 0, 0.5], ["In", "1a", 0, 0, 0], ["Ga", "1b", 0.5, 0.5, 0.5]], "relaxed_in": "r²SCAN", "before_relaxation": {"source": "a calculated one from the Alexandria database", "space_group": "Pm-3", "cell": {"a": 5.619}, "sites": [["Sc", "6f", 0.2537, 0, 0.5], ["In", "1a", 0, 0, 0], ["Ga", "1b", 0.5, 0.5, 0.5]]}}, "values": {"formation_energy_eV_per_atom": -0.296, "energy_above_hull_meV_per_atom": 98, "cohesive_energy_eV_per_atom": 3.97, "band_gap_eV": 0.0, "states_at_fermi_level_per_eV_per_atom": 0.91, "unenhanced_sommerfeld_coefficient_mJ_per_K2_per_mol_of_atoms": 2.14, "density_g_per_cm3": 4.27, "volume_Å3_per_atom": 22.1, "magnetic_order": "none", "dimensions_of_bonding": 3, "is_polar": false, "nearest_neighbours_Å": {"Sc–Sc": 2.76, "Sc–Ga": 3.13, "Sc–In": 3.15}, "neighbours": {"Sc": "10 Sc (1 at 2.76, 1 at 2.85 and 8 at 3.44 Å), 2 Ga at 3.13 Å and 2 In at 3.15 Å", "In": "12 Sc at 3.15 Å [icosahedron]", "Ga": "12 Sc at 3.13 Å [icosahedron]"}, "lowest_mixture_of_other_formulas": [{"formula": "Sc3In", "space_group": "P6_3/mmc", "share_of_atoms": 0.5, "formation_energy_eV_per_atom": -0.382, "structure_is_from": "the Materials Project"}, {"formula": "Sc2Ga", "space_group": "P6_3/mmc", "share_of_atoms": 0.375, "formation_energy_eV_per_atom": -0.543, "structure_is_by_analogy": true}, {"formula": "Sc", "share_of_atoms": 0.125}], "energy_above_that_mixture_meV_per_atom": 98}, "notes_on_the_results": {"notes": ["No lower state came from starting with parallel or opposed spins."]}, "run_times": {"relaxation_and_ground_state": ["The learned potential PET-MAD, first guess at the structure, which DFT may not use (8 atoms): 10 s on 4 vCPUs (AMD EPYC).", "r²SCAN single point, 9 runs (8 atoms): from 9 s (256 k-points, light settings) to 56 s (250 k-points, spin-polarised, light settings) on 4 vCPUs (Intel Xeon), summing to 3.4 min.", "r²SCAN single point, 3 runs (16 atoms, spin-polarised, light settings): from 7 s (5×5×5 k-mesh) to 38 s (128 k-points) on 16 vCPUs (Intel Xeon), summing to 54 s.", "r²SCAN relaxation (8 atoms, 250 k-points, 5 steps): 20 s on 4 vCPUs (Intel Xeon).", "r²SCAN single point with band energies (8 atoms, 250 k-points, bands at 98 k-points): 26 s on 4 vCPUs (Intel Xeon).", "Together these used 32 vCPU-minutes."]}}